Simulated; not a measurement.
{"formula": "PdSb2O6", "space_group": "P4_2/mnm", "property": "band gap and magnetic moments under pressure", "method": {"name": "r²SCAN, from cells of slightly less and more volume with the shape and atoms relaxed, at 0 K", "program": "dft", "known_error": "In our tests of r²SCAN on nine mostly stiff crystals without moments, the gap's dE/d ln V was on average 1.0 eV from the measured one and its dE/dP 7 meV per GPa, though a soft crystal's error per GPa can be many times that, and those tests say nothing of a magnet's slopes."}, "notes": ["The slopes leave out spin–orbit coupling, which can change them.", "The remaining notes are on the crystal's structure and ground state.", "r²SCAN can choose the wrong magnetic order, or give one to a crystal that really has none."], "caution": "The crystal's structure or ground state is in some doubt; see the notes after the results.", "values": {"gap_slope_with_pressure_meV_per_GPa": 8.8, "gap_slope_with_log_volume_eV": -1.71, "least_direct_gap_slope_with_log_volume_eV": -1.16, "log_moment_slope_with_log_volume": -0.06, "hydrostatic_bulk_modulus_GPa": 194}, "structure": {"cell": {"a": 4.765, "c": 9.474}, "sites": [["Pd", "2a", 0, 0, 0], ["Sb", "4e", 0, 0, 0.3321], ["O", "4f", 0.3182, 0.3182, 0], ["O", "8j", 0.2962, 0.2962, 0.3199]], "relaxed_in": "r²SCAN", "starting_structure": "a guess, made by putting other elements into another crystal's structure, and relaxing or resizing it with learned potentials"}, "ground_state": {"method": "r²SCAN", "program": "dft", "energy_above_hull_meV_per_atom": 0, "band_gap_eV": 0.09, "band_gap_with_spin_orbit_eV": 0.07, "magnetic_order": "antiferromagnetic"}, "notes_on_the_results": {"notes": ["With 1% less and more volume (steps of 0.01 in ln V), and the shape and atoms relaxed, in the same magnetic order, the pressure changes by +1.99 and −1.89 GPa, which is a bulk modulus of 194 GPa. Each 1% of volume changes a by 0.40% and c by 0.21%.", "The r²SCAN gap changes by +18 meV when squeezed and by −16 meV when stretched, so dE/d ln V is −1.71 eV and dE/dP is 8.8 meV per GPa.", "The least direct gap changes by +13 meV when squeezed and by −10 meV when stretched, so its dE/d ln V is −1.16 eV and its dE/dP is 6.0 meV per GPa.", "The integral of the spin density's size, which is 0.22 μB per atom, changes by +0.06% when squeezed and by −0.06% when stretched, so d ln m/d ln V is −0.06.", "The remaining notes are on the crystal's structure and ground state.", "The ground state's band edges weren't searched for again with spin–orbit coupling, so its gap with that may be too wide.", "Without a U, the gap in r²SCAN of a compound with moments on an open d shell can be several times too narrow."]}, "run_times": {"this_property": ["r²SCAN relaxation in a fixed cell, 6 runs (36 atoms, 90 k-points, spin-polarised): from 46 s (1 step) to 2.3 min (5 steps) on 16 vCPUs (AMD EPYC), summing to 8.7 min.", "r²SCAN single point with band energies, 3 runs (36 atoms, 90 k-points, spin-polarised): from 94 s (bands at 63 k-points) to 2.6 min (bands at 122 k-points) on 16 vCPUs (AMD EPYC), summing to 5.8 min.", "Together these used 3.9 vCPU-hours."]}}